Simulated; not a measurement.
{"what": "The least recoil energy that knocks AlBr off a surface, as in sputtering and in the ion step of plasma atomic layer etching", "surface": "a rearranged form of amorphous Al₂O₃ with OH, then modified (OH replaced by Br: 6 in the cell, or 5.4 per nm²)", "kick": "It's given to the group AlBr, led by its Al, with ligands that it shared with its neighbours, along the outward normal. All its atoms get the same velocity, whereas a real collision usually hits one. Of a recoil of the Al alone, only 25% would be the motion of the group as a whole, so its threshold could be quite different.", "series": "Other records change the material, its ending, the modifier, its coverage, the kicked atoms or the angle.", "method": "Born–Oppenheimer molecular dynamics in plane-wave PAW DFT, with r²SCAN in VASP, a cutoff of 400 eV and no dipole correction. It has Γ alone, Gaussian smearing of 0.08 eV, whose free energy it follows, and the PAW files Al, Br, H and O.", "search": "The kicked atoms are given one common velocity, and the rest start still, at 0 K. Velocity Verlet moves them on VASP's forces, with no thermostat and a time step that keeps each move under about 0.1 Å. As bonds stretch, the electrons are solved again from spin-polarised starts, and a lower state is taken. A trial near the threshold then goes back to about where that state became the lower. The energy that it still gains is added to the outward motion of the kicked atoms and their ligands. A trial ends once the leading atom has turned back, or has come clear, with whatever it carries, by 2.5 Å more than the covalent radii's sum and at least 4 Å, or by 0.8 Å less once it's over the whole slab and pulled by under 0.2 eV/Å. One that does neither in 1.6 ps or 700 steps, or that nears the slab's next image, counts as not leaving. One that is clear counts as leaving if it has energy to spare. That is its kinetic energy along the normal, less the binding that remains and the numerical drift of the total energy, of which a hot molecule, or one with atoms that weren't kicked, is charged only its rise's share. The binding comes from the slab and the fragment calculated apart, each neutral and as it stands. Kicks are tried until one that takes it off and one that doesn't lie within 6%. That assumes that a stronger kick never does less, which can fail where the atom runs into others or can take them with it. Where that seemed likely, a weaker kick was tried too.", "limits": "This is one site and one direction, and counts only the first flight. What leaves is taken to be neutral, and the electrons stay in their lowest state that was found. Their total spin is free to change, which a real flight may be too quick for, and would then cost more. There are no vibrations, which would spread the threshold, and no spin–orbit coupling, which would lower it for a heavy open-shell atom. It isn't the ion energy at which sputtering begins, since an ion passes on only part of its energy, and that has to be turned outwards.", "check_against_measurements": "Three thresholds in r²SCAN were checked against electron-beam damage. A threshold's largest part is the energy to free an atom, which was checked by 24 elements' cohesive energies, without zero-point or spin–orbit terms. In r²SCAN those are a mean of 0.36 eV (6%) off, and the differences between elements 0.51 eV (25%), of which 94% have the right sign. The three thresholds meet the marks that were set beforehand, and those differences miss theirs, of 20%. Neither check has a surface of this sort, so it's unchecked.", "slab": "Al₃₆Br₆H₈O₅₅, over 111 Å². The slab was cut from a glass that the learned potential PET-MAD-S 1.6 quenched from the melt, and that r²SCAN+rVV10 relaxed to zero stress. Its lower part is held, and carries three split water molecules. That potential placed the water, and annealed the slab, and r²SCAN+rVV10 then chose among several forms. This is one patch of 1.1 nm² of one glass, whose sites differ from each other and from other patches'. All that, and any count in its name, describes the surface as it was first made. A further search with nothing added, on learned potentials and then in DFT, found a rearranged form, which is the start here. Its energy against the first, in eV a cell, is -0.96 in r²SCAN+rVV10, -0.97 in RPBE and -1.06 in rev-vdW-DF2. Back bonds broken: 7 Al–O. New ones: 8 Al–O. It has 2 fewer OH and 1 more H₂O. Some H has gone into the slab, down to 3.7 Å under its top cation. A real surface needn't have this form. The modified layer is the lowest, in r²SCAN+rVV10 in our DFT code, of those that learned potentials proposed after 6,169 trial structures. A plasma leaves a layer that is less ordered, and often thicker. Its lattice is r²SCAN+rVV10's, from our DFT code. Its free atoms were relaxed in r²SCAN in VASP, to a largest force of 0.02 eV/Å.", "threshold_in_r²SCAN": {"eV": 53.3, "between_eV": [51.83, 54.75], "found": "as the middle of those two kicks, to within 2.7%", "the_Al_leaves_just_above_it_as": "AlBr, so stretched that it may come apart", "ratio_to_the_frozen_removal_energy": 4.42}, "doubts": ["Some of these results are doubtful; see the notes after them."], "the_kicked_atoms": {"about": "In r²SCAN, before the kick. Bonds are judged by distance, up to 1.25 times the covalent radii's sum, but none is counted between a compound's cations, and only one for an H on a non-metal. Bader's charges scatter by about 0.1 e between like atoms.", "kicked_mass_Da": 106.9, "depth_of_the_Al_under_the_highest_atom_Å": 3.99, "bonds_to_the_rest_Å": {"Al–O": [1.72, 1.78, 1.78], "Br–Al": [2.81]}, "bonds_within_the_group_Å": {"Al–Br": [2.32]}, "Bader_charges_e": {"the_kicked_Al": 2.44, "the_whole_group": 1.67, "mean_of_the_atoms_that_hold_it": {"Al": 2.46, "O": -1.66}}, "the_slab's_gap_on_these_k_points_eV": 3.45}, "frozen_removal_energy": {"about": "The energy to take the kicked atoms far away with every atom frozen, theirs and the slab's, as single points on the r²SCAN structure. The slab and the free atoms are each neutral, and each the lowest that a few starting spins led to. The other methods start from r²SCAN's electronic states, and only rVV10 has long-range dispersion. Nothing relaxes, so it's more than a desorption energy.", "eV": {"r²SCAN": 12.06, "r²SCAN+rVV10": 12.42, "PBEsol": 11.47, "RPBE": 9.95, "HSE06": 12.03}, "the_methods": "agree that it costs energy", "spread_eV": 2.47, "spread_%_of_r²SCAN's": 20.5, "moments_in_r²SCAN_μB": {"free AlBr": 0, "the slab that is left": 2.0}}, "trials_in_r²SCAN": [{"kick_eV": 17.19, "outcome": "the Al turned back", "kicked_atoms_that_tore_off_the_Al": ["Br"], "others_that_flew_clear_and_were_taken_out": ["Br, with 5.52 eV along the normal"], "after_fs": 105, "steps_calculated": 82, "highest_rise_of_the_group's_centre_Å": 3.2, "gained_by_changes_of_spin_state_eV": 0.03, "drift_of_the_total_energy_%_of_the_kick": 0.9}, {"kick_eV": 21.49, "outcome": "the Al turned back", "kicked_atoms_that_tore_off_the_Al": ["Br"], "others_that_flew_clear_and_were_taken_out": ["Br, with 8.31 eV along the normal"], "after_fs": 113, "steps_calculated": 82, "highest_rise_of_the_group's_centre_Å": 3.38, "gained_by_changes_of_spin_state_eV": 0.04, "drift_of_the_total_energy_%_of_the_kick": 1.0}, {"kick_eV": 26.86, "outcome": "the Al turned back", "kicked_atoms_that_tore_off_the_Al": ["Br"], "others_that_flew_clear_and_were_taken_out": ["Br, with 12.05 eV along the normal"], "after_fs": 110, "steps_calculated": 80, "highest_rise_of_the_group's_centre_Å": 3.49, "gained_by_changes_of_spin_state_eV": 0.02, "drift_of_the_total_energy_%_of_the_kick": 0.9}, {"kick_eV": 41.63, "outcome": "the Al turned back", "kicked_atoms_that_tore_off_the_Al": ["Br"], "others_that_flew_clear_and_were_taken_out": ["Br, with 22.53 eV along the normal"], "after_fs": 138, "steps_calculated": 106, "highest_rise_of_the_group's_centre_Å": 4.19, "gained_by_changes_of_spin_state_eV": 0.03, "drift_of_the_total_energy_%_of_the_kick": 0.8}, {"kick_eV": 51.83, "outcome": "Al comes clear, but would fall back", "kicked_atoms_that_tore_off_the_Al": ["Br"], "others_that_flew_clear_and_were_taken_out": ["Br, with 30.08 eV along the normal"], "after_fs": 146, "steps_calculated": 125, "highest_rise_of_the_group's_centre_Å": 7.97, "kinetic_energy_along_the_normal_eV": 1.82, "binding_that_remains_eV": 1.72, "spare_eV": -0.09, "gained_by_changes_of_spin_state_eV": 0.01, "drift_of_the_total_energy_%_of_the_kick": 0.4}, {"kick_eV": 54.75, "outcome": "AlBr leaves, and is so stretched that it may come apart", "kicked_atoms_that_tore_off_the_Al": ["Br"], "after_fs": 108, "steps_calculated": 109, "highest_rise_of_the_group's_centre_Å": 7.2, "kinetic_energy_along_the_normal_eV": 35.47, "binding_that_remains_eV": 1.36, "spare_eV": 34.03, "gained_by_changes_of_spin_state_eV": 0.02, "drift_of_the_total_energy_%_of_the_kick": 0.2}, {"kick_eV": 57.83, "outcome": "AlBr leaves, and is so stretched that it may come apart", "kicked_atoms_that_tore_off_the_Al": ["Br"], "after_fs": 97, "steps_calculated": 101, "highest_rise_of_the_group's_centre_Å": 8.23, "kinetic_energy_along_the_normal_eV": 39.68, "binding_that_remains_eV": 1.05, "spare_eV": 38.52, "gained_by_changes_of_spin_state_eV": 0.04, "drift_of_the_total_energy_%_of_the_kick": 0.2}, {"kick_eV": 64.53, "outcome": "AlBr leaves", "after_fs": 77, "steps_calculated": 88, "highest_rise_of_the_group's_centre_Å": 7.42, "kinetic_energy_along_the_normal_eV": 47.94, "binding_that_remains_eV": 0.64, "spare_eV": 47.16, "gained_by_changes_of_spin_state_eV": 0.04, "drift_of_the_total_energy_%_of_the_kick": 0.2}], "the_slowest_flight_that_left": {"about": "In r²SCAN, after the kick of 54.75 eV. The rise, the kinetic energy and the pull are along the normal, for the centre of mass of the kicked atoms with any ligands that hung on them, less any that have broken away. Their moment is that within the PAW spheres, which hold only part of it.", "columns": ["fs", "rise_Å", "kinetic_energy_eV", "the_cell's_potential_energy_eV", "pull_back_eV_per_Å", "moment_μB"], "rows": [[5.44, 0.54, 53.04, 1.64, 5.49, 0.0], [10.92, 1.07, 49.68, 4.41, 6.84, 0.0], [16.47, 1.58, 46.17, 6.92, 6.6, 0.0], [21.16, 2.0, 43.52, 8.76, 5.91, 0.0], [26.89, 2.5, 40.94, 10.62, 3.82, 0.23], [33.69, 3.08, 39.39, 11.88, 2.06, 0.53], [39.58, 3.58, 38.55, 12.64, 1.37, 0.53], [45.55, 4.07, 37.98, 13.3, 1.01, 0.52], [51.56, 4.57, 37.57, 13.74, 0.65, 0.47], [57.61, 5.07, 37.28, 14.0, 0.53, 0.45], [63.69, 5.56, 37.04, 14.22, 0.45, 0.44], [69.78, 6.06, 36.82, 14.33, 0.42, 0.44], [75.9, 6.56, 36.6, 14.56, 0.47, 0.43], [104.69, 7.01, 5.17, 16.15, 0.11, 0.0]], "hardest_pull_eV_per_Å": 6.87, "at_a_rise_of_Å": 1.15, "as_AlBr_comes_clear": {"angle_from_the_normal_deg": 5, "kinetic_energy_of_its_sideways_motion_eV": 0.31, "kinetic_energy_of_its_rotation_and_vibration_eV": 0.8, "kinetic_energy_of_the_slab_eV": 2.09, "largest_move_of_an_atom_of_the_slab_Å": 2.97}}, "tests_of_the_method": {"The frozen removal energy in r²SCAN on a shifted 2×2 mesh": {"eV": 12.08, "difference_eV": 0.02, "difference_%": 0.1}}, "structure": {"about": "In Å, with atoms counted from 0.", "cell": [[10.363, 0.0, 0.0], [-0.074, 10.699, 0.0], [0.0, 0.0, 26.2]], "symbols": ["Al", "Al", "O", "O", "O", "Al", "O", "Al", "O", "O", "O", "Al", "O", "O", "O", "Al", "O", "Al", "Al", "Al", "Al", "O", "O", "O", "O", "Al", "O", "O", "O", "Al", "O", "Al", "O", "Al", "Al", "O", "O", "O", "O", "Al", "O", "O", "Al", "O", "H", "H", "O", "H", "H", "O", "H", "H", "Al", "Al", "O", "O", "O", "O", "O", "Al", "O", "O", "Al", "Al", "O", "O", "Al", "O", "Al", "O", "Al", "Al", "O", "Al", "O", "O", "Al", "O", "O", "Al", "Al", "O", "Al", "O", "O", "O", "Al", "O", "O", "Al", "Al", "O", "O", "Al", "Al", "O", "O", "Br", "H", "Br", "Br", "Br", "Br", "H", "Br"], "positions": [[1.776, 5.05, 4.104], [1.059, 2.227, 4.485], [7.309, 9.059, 3.923], [9.895, 2.857, 3.856], [2.843, 6.349, 4.106], [8.641, 10.293, 4.097], [2.407, 3.369, 4.13], [9.449, 4.684, 4.081], [7.394, 1.112, 4.008], [9.609, 8.793, 4.656], [0.419, 4.942, 5.326], [3.141, 7.388, 5.432], [5.21, 2.731, 4.013], [3.776, 9.044, 5.201], [1.708, 0.529, 4.281], [8.071, 7.672, 4.858], [9.387, 0.712, 5.424], [8.473, 2.212, 4.85], [3.864, 3.176, 5.336], [5.698, 9.097, 4.78], [2.936, 10.63, 5.5], [1.593, 7.613, 6.329], [4.031, 1.361, 5.509], [7.882, 4.029, 4.639], [8.667, 6.339, 3.703], [10.305, 8.272, 6.16], [9.011, 7.104, 6.36], [6.329, 7.542, 5.528], [4.096, 6.629, 6.674], [0.954, 4.024, 6.782], [0.801, 2.328, 6.245], [0.226, 0.58, 6.739], [2.728, 4.054, 6.619], [5.694, 1.061, 4.626], [6.879, 4.149, 6.114], [1.936, 10.629, 6.955], [9.971, 9.604, 7.252], [5.972, 10.427, 5.972], [5.134, 4.168, 6.174], [5.875, 6.843, 7.183], [7.274, 5.504, 7.122], [7.605, 2.534, 6.503], [4.009, 4.947, 7.604], [0.467, 5.129, 2.828], [0.559, 4.656, 2.0], [9.216, 6.821, 3.071], [5.081, 10.394, 3.52], [5.632, 10.403, 2.731], [5.85, 3.325, 3.611], [9.748, 10.666, 2.761], [9.607, 0.713, 2.198], [1.074, 0.032, 3.696], [8.896, 5.883, 7.689], [1.958, 7.339, 8.029], [10.005, 4.428, 7.896], [5.265, 5.84, 8.578], [2.357, 5.739, 8.386], [9.839, 1.336, 8.243], [0.318, 7.485, 8.685], [5.938, 10.043, 7.628], [2.474, 1.455, 9.427], [3.646, 4.009, 9.339], [9.47, 4.206, 9.791], [2.618, 10.42, 8.705], [8.697, 5.889, 9.452], [2.78, 8.578, 9.008], [10.067, 9.151, 8.928], [6.358, 8.411, 8.237], [8.128, 1.88, 8.069], [0.61, 5.223, 10.399], [6.903, 3.12, 10.756], [0.644, 1.331, 9.64], [4.502, 10.543, 8.645], [5.161, 5.894, 10.298], [0.883, 10.287, 9.56], [7.903, 3.125, 9.262], [3.669, 2.528, 10.207], [8.795, 8.561, 9.913], [8.978, 6.733, 11.878], [7.072, 8.418, 9.973], [2.745, 8.033, 10.728], [7.014, 0.543, 8.495], [9.243, 2.695, 12.091], [3.463, 6.409, 10.762], [6.422, 7.054, 10.843], [-0.106, 2.569, 10.604], [2.345, 5.108, 10.044], [6.039, 4.611, 11.107], [1.027, 7.819, 11.214], [5.794, 0.449, 9.83], [7.42, 10.784, 12.256], [5.367, 2.021, 10.395], [6.605, 9.989, 10.832], [9.99, 6.829, 10.352], [7.434, 5.722, 11.787], [8.455, 4.17, 11.449], [7.692, 1.782, 11.76], [2.782, 3.348, 12.184], [0.669, 8.542, 11.765], [6.863, 5.804, 14.023], [9.694, 10.302, 12.589], [6.329, 10.478, 14.193], [9.989, 2.923, 14.191], [9.33, 6.792, 12.773], [3.54, 9.782, 11.953]], "held_atoms": [0, 1, 2, 3, 4, 5, 6, 7, 8, 9, 10, 11, 12, 13, 14, 15, 16, 17, 18, 19, 20, 21, 22, 23, 24, 25, 26, 27, 28, 29, 30, 31, 32, 33, 34, 35, 36, 37, 38, 39, 40, 41, 42, 43, 44, 45, 46, 47, 48, 49, 50, 51], "kicked_atoms": [76, 97], "direction_of_the_kick": [0, 0, 1], "moves_of_over_0.2_Å_by_the_end_of_the_trial_at_54.75_eV": {"Al 53": [0.03, -0.24, 0.08], "O 55": [-0.05, -0.21, 0.14], "O 56": [0.18, -0.29, 0.41], "O 57": [-0.18, -0.08, 0.04], "Al 59": [-0.22, 0.18, 0.0], "O 60": [-0.35, 0.1, -0.61], "O 61": [-1.04, 0.24, 2.78], "Al 63": [-0.18, 0.13, -0.07], "O 67": [-0.22, 0.05, 0.0], "Al 68": [-0.15, 0.08, 0.12], "O 69": [-0.26, 0.1, 0.19], "Al 70": [0.03, -0.09, 0.34], "Al 76": [0.79, 0.51, 7.2], "O 78": [-0.12, 0.18, 0.03], "O 81": [-0.24, 0.13, 0.08], "Al 82": [0.3, 0.13, 0.06], "O 83": [-0.02, 0.06, 0.32], "Al 86": [-0.23, 0.14, 0.66], "Al 89": [-0.21, -0.04, 0.14], "Al 90": [-0.13, 0.16, -0.07], "O 91": [0.33, -0.22, 0.5], "O 96": [0.34, 0.05, 0.19], "Br 97": [0.49, -0.27, 9.78]}}, "notes_on_the_results": {"doubts": ["A kick of 17.19 eV already tears Br off the Al, which stays. So the kick that the Al needs doesn't show how strongly it's held.", "At 51.83 eV, Al came clear with no moment, though it has an odd number of electrons when neutral. So it's probably an ion there, and the binding that remains, 1.72 eV (3% of the kick), includes the cost of making it neutral. As an ion, it may leave after a weaker kick."]}, "run_times": ["r²SCAN relaxation in VASP (105 atoms): 592 s on 32 vCPUs (Intel Xeon).", "single point in VASP (r²SCAN), 8 runs (103 to 105 atoms): 56 to 2,849 s each on 32 vCPUs (AMD EPYC, Intel Xeon).", "single points of a free atom or molecule in VASP, in several spin states (r²SCAN), 5 runs (1 to 2 atoms): 30 to 138 s each on 16 vCPUs (AMD EPYC, Intel Xeon).", "a leg of a r²SCAN trajectory in VASP, 23 runs (105 atoms): 1,183 to 7,015 s each on 32 vCPUs (AMD EPYC, Intel Xeon).", "single points in VASP (r²SCAN, r²SCAN+rVV10, PBEsol, RPBE), 2 runs (103 to 105 atoms): 123 to 364 s each on 32 vCPUs (AMD EPYC).", "single points of a free atom or molecule in VASP, in several spin states (r²SCAN, r²SCAN+rVV10, PBEsol, RPBE) (2 atoms): 82 s on 16 vCPUs (Intel Xeon).", "r²SCAN single point in VASP, with Bader's charges by critic2 (105 atoms): 155 s on 32 vCPUs (Intel Xeon).", "single points in VASP (r²SCAN, HSE06), 2 runs (103 to 105 atoms): 448 to 909 s each on 32 vCPUs (AMD EPYC, Intel Xeon).", "single points of a free atom or molecule in VASP, in several spin states (r²SCAN, HSE06) (2 atoms): 66 s on 16 vCPUs (Intel Xeon)."]}